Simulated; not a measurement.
{"formula": "GaSbO3", "space_group": "R-3", "property": "phonon spectrum", "method": {"name": "harmonic phonons by finite displacements in r²SCAN+rVV10", "program": "The DFT code for the forces and phonopy 4.13 for the interpolation, with our own scripts for the force constants and sums", "known_error": "In our tests of r²SCAN on insulators without moments, the highest optical frequency at Γ, without any longitudinal shift, was typically 1.3% from the measured one (91 crystals) and the entropy at 298 K 1.2% (62), with nine in ten within about 6 and 4%, but one soft polar mode was 30% too low."}, "notes": ["The force constants are from frozen waves at 4 distinct wavevectors, on a superlattice that is at least 10 Å across.", "The LO–TO splitting is from Born charges and ε∞ found by perturbation theory with r²SCAN.", "The sums over the modes are given whether or not the crystal survives to each temperature, and leave out anharmonicity and thermal expansion.", "An instability between the calculated wavevectors could be missed, as could a weak one to a uniform strain.", "The Debye temperature is that of a Debye spectrum with the same mean frequency, and can lie far from the usual one, which rests on the sound waves.", "Wavevectors q are in the reciprocal axes of the conventional cell.", "The values leave out spin–orbit coupling.", "The remaining notes are on the crystal's structure and ground state.", "The gap in r²SCAN+rVV10 is typically 20 to 30% too narrow, by our tests."], "caution": "Some of these results are doubtful; see the notes after them.", "structure": {"cell": {"a": 5.007, "c": 20.246}, "sites": [["Ga", "6c", 0, 0, 0.1667], ["Sb", "6c", 0, 0, 0.3995], ["O", "18f", 0.0004, 0.3464, 0.5537]], "relaxed_in": "r²SCAN+rVV10", "starting_structure": "a calculated one from the Open Quantum Materials Database"}, "values": {"has_imaginary_modes": false, "highest_frequency_cm-1": 759, "optical_frequencies_at_gamma_cm-1": [136, 136, 157, 190, 215, 215, 216, 216, 219, 282, 282, 315, 315, 368, 405, 431, 431, 483, 483, 499, 544, 544, 559, 648, 660, 660, 757], "frequencies_at_zone_boundary_cm-1": {"q = (0, 0, 3/2)": [24, 24, 35, 133, 133, 157, 188, 214, 214, 216, 216, 233, 282, 282, 316, 316, 398, 406, 431, 431, 483, 483, 499, 546, 546, 559, 659, 659, 739, 759], "q = (1/2, 0, 1/2)": [65, 89, 133, 137, 138, 143, 150, 181, 190, 210, 237, 244, 307, 309, 318, 338, 344, 400, 402, 419, 490, 490, 511, 528, 568, 573, 655, 715, 718, 732], "q = (0, 1/2, 1)": [65, 94, 133, 138, 138, 141, 146, 182, 190, 210, 241, 249, 306, 311, 318, 338, 342, 400, 402, 419, 490, 490, 517, 527, 569, 579, 640, 710, 725, 734]}, "dispersion_cm-1": {"(ζ, 0, 0)": {"ζ = 0": [0, 0, 0, 136, 136, 157, 190, 215, 215, 216, 216, 219, 282, 309, 315, 315, 368, 405, 431, 431, 483, 499, 502, 544, 559, 648, 660, 660, 703, 757], "ζ = 3/4*": [32, 68, 101, 138, 141, 152, 164, 200, 207, 210, 226, 229, 295, 315, 321, 327, 353, 399, 427, 433, 479, 495, 512, 544, 558, 597, 626, 677, 733, 749], "ζ = 3/2": [65, 94, 133, 138, 138, 141, 146, 182, 190, 210, 241, 249, 306, 311, 318, 338, 342, 400, 402, 419, 490, 490, 517, 527, 569, 579, 640, 710, 725, 734]}, "(ζ, ζ, 0)": {"ζ = 0": [0, 0, 0, 136, 136, 157, 190, 215, 215, 216, 216, 219, 282, 309, 315, 315, 368, 405, 431, 431, 483, 499, 502, 544, 559, 648, 660, 660, 703, 757], "ζ = 1/3*": [85, 87, 124, 126, 137, 144, 159, 161, 162, 238, 257, 257, 293, 296, 330, 332, 342, 384, 410, 460, 469, 472, 520, 525, 566, 569, 673, 712, 713, 727], "ζ = 1/2": [65, 94, 133, 138, 138, 141, 146, 182, 190, 210, 241, 249, 306, 311, 318, 338, 342, 400, 402, 419, 490, 490, 517, 527, 569, 579, 640, 710, 725, 734]}, "(0, 0, ζ)": {"ζ = 0": [0, 0, 0, 136, 136, 157, 190, 215, 215, 216, 216, 234, 282, 282, 315, 315, 401, 405, 431, 431, 483, 483, 499, 544, 544, 559, 660, 660, 741, 757], "ζ = 3/4*": [17, 17, 24, 135, 135, 157, 189, 214, 214, 217, 217, 234, 282, 282, 315, 315, 399, 406, 431, 431, 483, 483, 499, 545, 545, 559, 660, 660, 740, 758], "ζ = 3/2": [24, 24, 35, 133, 133, 157, 188, 214, 214, 216, 216, 233, 282, 282, 316, 316, 398, 406, 431, 431, 483, 483, 499, 546, 546, 559, 659, 659, 739, 759]}}, "density_of_states": {"bin_width_cm-1": 40, "percent_of_modes": [1, 3, 3, 15, 6, 9, 2, 8, 8, 3, 6, 5, 7, 4, 5, 1, 3, 3, 6]}, "mean_frequency_cm-1": 357, "mean_frequency_by_element_cm-1": {"Ga": 240, "Sb": 175, "O": 457}, "debye_temperature_of_the_mean_frequency_K": 685, "widest_gap_cm-1": 17, "branch_groups": [{"branches": 12, "range_cm-1": [0, 265], "kinetic_energy_percent": {"Sb": 44, "Ga": 29, "O": 26}}, {"branches": 18, "range_cm-1": [282, 759], "kinetic_energy_percent": {"O": 82, "Ga": 14}}], "zero_point_energy_meV_per_atom": 66.4, "vibrational_free_energy_meV_per_atom": {"50 K": 66, "100 K": 64, "200 K": 55, "298 K": 38, "600 K": -50, "1000 K": -221}, "vibrational_entropy_J_per_K_mol_atoms": {"50 K": 1.6, "100 K": 5.2, "200 K": 13.1, "298 K": 19.9, "600 K": 34.9, "1000 K": 47.0}, "isochoric_heat_capacity_J_per_K_mol_atoms": {"50 K": 3.0, "100 K": 7.9, "200 K": 15.1, "298 K": 19.0, "600 K": 23.1, "1000 K": 24.2}, "isochoric_specific_heat_at_298_K_J_per_g_K": 0.398, "mean_on_site_force_constant_N_per_m": {"Ga": 292, "Sb": 343, "O": 226}, "rms_displacement_along_one_axis_at_298_K_Å": null, "rms_displacement_along_one_axis_at_0_K_Å": null, "rms_displacement_by_axis_at_298_K_Å": null}, "ground_state": {"method": "r²SCAN+rVV10", "program": "dft", "energy_above_hull_meV_per_atom": 23, "magnetic_order": "none"}, "notes_on_the_results": {"notes": ["No mode is imaginary at the wavevectors that were calculated. Between them the interpolation dips to 9i cm⁻¹ in a few modes, which is probably its own error. Calculated directly at q = (1/8, 0, 1/8), where it gave 8i, the lowest mode is 16 cm⁻¹.", "The optical frequencies at Γ are without the shift of the longitudinal modes, which takes none above the highest.", "The zone's boundary is listed only where a wave doubles the cell. The softest mode there has 50% of its kinetic energy on Sb, 30% on Ga and 20% on O, and moves the atoms mostly perpendicular to c.", "The displacements are unsettled and may be far off, and the sums at 50 to 200 K are less sure than the rest, since they rest on the longest waves, which the interpolation makes too soft.", "The dispersion's lines are in the reciprocal axes of the conventional cell, and run from Γ up to the wave that doubles the primitive cell. A point with * is interpolated, which is least sure for the lowest branches, and can make a real mode imaginary. At ζ = 0 the longitudinal modes have their shift for that direction. Here the interpolation may well make the lowest modes too soft."]}, "run_times": {"this_property": ["r²SCAN+rVV10 single point, 11 runs (10 atoms, 128 k-points): 10 to 18 s each on 4 vCPUs (AMD EPYC), summing to 3.0 min.", "r²SCAN+rVV10 single point, 53 runs: from 9 s (20 atoms, 64 k-points) to 90 s (80 atoms, 24 k-points) on 16 vCPUs (AMD EPYC), summing to 24 min.", "r²SCAN DFPT permittivity and Born charges with their ground state (10 atoms, 81 k-points, further k-points of its own for the field's response): 10 s on 16 vCPUs (AMD EPYC).", "phonopy, phonon spectrum and thermal properties from given force constants (10 atoms): 5 s on 4 vCPUs (AMD EPYC).", "phonopy, phonon density of states from given force constants (10 atoms): 3 s on 4 vCPUs (AMD EPYC).", "phonopy, phonon dispersion from given force constants (10 atoms): 1 s on 4 vCPUs (AMD EPYC).", "Together these used 6.7 vCPU-hours."]}}